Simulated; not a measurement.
{"formula": "Cu2InGaO4", "space_group": "P-3m1", "property": "point defect", "of": {"defect": "Cu vacancy"}, "method": {"name": "HSE06 supercell at one k-point, with the atoms held where r²SCAN left them after a search in PBEsol, and corrected for its size", "program": "VASP 6.6.1, with our DFT code for the band gap and the permittivities, and pydefect 0.10.1 for the correction"}, "notes": ["Charges from +1 to −1 were calculated, in a supercell of 96 atoms whose images lie 10.9 Å apart. There, at one mean-value k-point, away from Γ, VASP relaxed ten defect structures with PBEsol, and then, with r²SCAN, the best at each charge that the defect held. A relaxation stops, often at its first step in the second functional, once it is predicted to gain under 4 meV more in the first or 8 meV in the second, and that gain is counted. One that runs out of steps may have up to 50 meV left. The size correction (after Kumagai and Oba) uses a static permittivity of 6.7 to 11.0 by axis.", "The remaining notes are on the crystal's structure and ground state.", "r²SCAN binds monovalent Cu in oxides too weakly against divalent Cu and the metal, by about 0.1 eV for each Cu atom in our test against measurement. So it makes Cu₂O unstable against CuO and Cu, though the real one is stable.", "r²SCAN puts Cu's and Ag's filled d levels too high, so such a compound's gap is typically 0.8 to 1.5 eV too narrow, and can close."], "caution": "Some of these results are doubtful; see the notes after them.", "values": {"host_band_gap_eV": 1.86, "stable_charges": [0, -1], "transition_levels": [{"charges": "0/-1", "above_valence_band_eV": null, "below_conduction_band_eV": null}]}, "structure": {"cell": {"a": 3.132, "c": 11.548}, "sites": [["Cu", "2d", "1/3", "2/3", 0.2584], ["In", "1a", 0, 0, 0], ["Ga", "1b", 0, 0, 0.5], ["O", "2d", "1/3", "2/3", 0.0992], ["O", "2d", "1/3", "2/3", 0.4177]], "relaxed_in": "r²SCAN", "starting_structure": "a calculated one from the Open Quantum Materials Database"}, "ground_state": {"method": "r²SCAN", "program": "our DFT code", "energy_above_hull_meV_per_atom": 66, "magnetic_order": "none"}, "notes_on_the_results": {"notes": ["VASP then ran HSE06 on two of the defect's structures and on the perfect cell, with the atoms held. Those are the states that were stable in r²SCAN or might become so, and the hybrid hasn't tested any other charge. The valence-band top is the perfect cell's highest level, moved by r²SCAN's step from its k-point to the true top, and the gap of 1.9 eV is HSE06's by our DFT code.", "A carrier is widely spread in the hybrid. In so small a cell its exchange with itself and the size correction then make its level too deep, so that isn't settled. In our tests such acceptors came out 0.15 to 0.35 eV deeper than measured.", "As the Fermi level rises through the gap, the defect's charge goes from 0 to −1. (0/−1) isn't settled, and came out 0.30 eV above the valence-band top and 1.56 eV below the conduction-band bottom. No positive state was found to be stable in the gap.", "Counting from the valence-band top, the study from r²SCAN's energies, in the same gap, has (0/−1) at 0.11 eV.", "At a charge of −1, its 2 nearest O (at first 1.84 Å away) move about 0.05 Å outwards. At a charge of 0, with one unpaired electron and 75% of the atoms' spin on eight Cu, its 2 nearest O (at first 1.84 Å away) move about 0.05 Å outwards.", "At a charge of 0 a carrier has a wide orbital, which in so small a cell gains up to 0.11 eV too much by exchange with itself, so it may be bound that much less."], "on_the_method": {"known_error": "This sort of defect wasn't checked systematically, but donors' levels deeper than 0.1 eV were 0.3 eV from measured ones on average, and anion vacancies' 0.5 eV."}}, "run_times": {"this_property": ["Our DFT code, r²SCAN single point (8 atoms, 144 k-points): 7 s on 4 vCPUs (Intel Xeon Platinum 8488C).", "Our DFT code, HSE06 single point with band energies (8 atoms, 225 k-points, bands at 3 k-points): 48 s on 16 vCPUs (AMD EPYC).", "Our DFT code, r²SCAN single point with band energies (8 atoms, 225 k-points, bands at 4 k-points): 7 s on 4 vCPUs (AMD EPYC).", "Our DFT code, r²SCAN DFPT Γ-point phonons, permittivity and Born charges with their ground state (8 atoms, 225 k-points, further k-points of its own for the field's response): 33 s on 16 vCPUs (AMD EPYC).", "pydefect, finite-size charge corrections, 10 runs: 2 to 3 s each on 4 vCPUs, summing to 23 s.", "Its runs, timed or not, include those on the perfect crystal, and the semilocal search for the defect's structures."]}}